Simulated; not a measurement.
{"formula": "Cs2KAgO2", "space_group": "Pnnm", "property": "refractive index and optical absorption", "method": {"name": "r²SCAN+rVV10 by independent particles, moved to HSE06's gap, without excitons, local fields, phonons or spin–orbit coupling", "program": "dft", "known_error": "In our tests on 54 crystals with direct gaps over 1.2 eV, it missed the refractive index measured below the gap by 3% on average, while Abbe numbers were about a quarter too high, and absorption near the edge was often only half the measured."}, "notes": ["The onsets share the error of HSE06's gap. In our tests on 80 compounds of Cu or Ag, HSE06 missed the measured gap by 0.35 eV on average, and was usually too narrow.", "The remaining notes are on the crystal's structure and ground state.", "r²SCAN+rVV10 puts Cu's and Ag's filled d levels too high, so such a compound's gap is typically 0.8 to 1.5 eV too narrow, and can close."], "values": {"refractive_index_at_long_wavelengths": 1.93, "electronic_permittivity": 3.74, "refractive_index_at_589_nm": 2.01, "refractive_index_at_589_nm_by_polarisation": {"along a": 1.99, "along b": 2.03, "along c": 2.0}, "birefringence_at_long_wavelengths": 0.033, "birefringence_at_589_nm": 0.042, "abbe_number": 16, "onset_of_direct_absorption_at_1_per_μm_eV": 3.37, "onset_above_band_gap_eV": 0.27, "onset_of_direct_absorption_at_10_per_μm_eV": 4.31, "direct_absorption_at_589_nm_per_μm": 0, "efficiency_of_an_ideal_solar_cell_0.5_μm_thick_by_direct_absorption_percent": 1.7}, "structure": {"cell": {"a": 6.346, "b": 11.361, "c": 4.189}, "sites": [["Cs", "4g", 0.3604, 0.2523, 0], ["K", "2a", 0, 0, 0], ["Ag", "2c", 0, 0.5, 0], ["O", "4g", 0.264, 0.6006, 0]], "relaxed_in": "r²SCAN+rVV10", "starting_structure": "a calculated one, made by putting other elements into a structure from the Materials Project or the Crystallography Open Database and relaxing it with the learned potential PET-OMat"}, "ground_state": {"method": "r²SCAN+rVV10", "program": "dft", "energy_above_hull_meV_per_atom": 48, "magnetic_order": "none"}, "notes_on_the_results": {"notes": ["Every transition is moved up by 0.94 eV, which makes the least direct gap 3.34 eV, as in HSE06. The band gap in HSE06 is 3.11 eV, and without phonons nothing is absorbed between the two.", "The transition across r²SCAN+rVV10's least direct gap, at Γ, is forbidden or nearly so: its Kane energy 2|p|²/m is under 0.01 eV. The first transition at that point whose mean Kane energy is 1 eV or more lies 0.98 eV higher.", "The polarisations' onsets lie close together: their spread, from where one reaches 1 per μm to where all do, is 0.07 eV.", "Up to 10 eV, the mean ε₂, smoothed by 0.1 eV, has peaks of 4.0 at 4.6 eV, 4.4 at 5.3 eV and 3.8 at 6.6 eV.", "Sunlight (AM1.5G) offers 1.3 mA/cm² above the band gap of 3.11 eV, of which a film 500 nm thick on a mirror, with no reflection at its front, absorbs 0.7 by direct transitions. With only the radiative loss of a perfect absorber with that gap, a film's efficiency would be 1.7%."]}, "run_times": {"this_property": ["HSE06 single point with band energies (12 atoms, 30 k-points, bands at 9 k-points): 37 s on 16 vCPUs (Intel Xeon).", "r²SCAN+rVV10 single point with independent-particle optics (12 atoms, 60 k-points, 30-point k-mesh for the optics, 114 bands, k·p interpolation between the k-points): 61 s on 4 vCPUs (Intel Xeon).", "r²SCAN+rVV10 single point with independent-particle optics (12 atoms, 60 k-points, 1 k-point for the optics, 22 empty bands): 36 s on 4 vCPUs (Intel Xeon).", "Together these used 16 vCPU-minutes."]}}